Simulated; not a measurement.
{"formula": "YTiO3", "space_group": "Pnma", "property": "the elastic constants, and the bulk, shear and Young's moduli", "method": {"name": "small strains, starting from the crystal as relaxed in rev-vdW-DF2", "program": "VASP 6.6.1", "run_in": "rev-vdW-DF2", "as_run": ["VASP strained the relaxed crystal, in rev-vdW-DF2."], "in_general": "The cell is strained slightly along each independent direction, its atoms are relaxed, and the elastic constants are read from the stresses, in the ground state's own method and magnetic order. The moduli are Hill's means for a dense polycrystal at 0 K. They say how a perfect crystal gives at first, and nothing of when it yields or breaks. Our DFT code, VASP or ABINIT gives the forces and stresses, and our own scripts fit the constants to them. Outside our DFT code they also relax the atoms, and they correct VASP's stress for its cutoff.", "caveats": ["The ground state's runs didn't search the filling of the open d or f shell, so a state of lower energy, perhaps with a gap, may have been missed."]}, "notes": ["VASP strained the relaxed crystal, in rev-vdW-DF2."], "values": {"bulk_modulus_in_GPa": null, "shear_modulus_in_GPa": null, "Young's_modulus_in_GPa": null}, "structure": {"cell": {"a": 5.683, "b": 7.622, "c": 5.305}, "sites": [["Y", "4c", 0.0721, 0.25, 0.4796], ["Ti", "4a", 0, 0, 0], ["O", "4c", 0.4547, 0.25, 0.6201], ["O", "8d", 0.1973, 0.5573, 0.6892]], "relaxed_in": "rev-vdW-DF2", "starting_structure": "a measured one from the Crystallography Open Database"}, "notes_on_the_results": {"notes": ["Stiffness: no result. A strained cell's calculation didn't finish."]}, "run_times": {"this_calculation": ["The learned potential PET-OMat, finite-difference Hessian to precondition DFT's relaxation (20 atoms): 11 s on 4 vCPUs (AMD EPYC).", "VASP, rev-vdW-DF2 relaxation in a fixed cell for the elastic constants, unfinished (20 atoms, 880 k-points, spin-polarised): 10 h on 32 vCPUs (AMD EPYC).", "Together these used 320 vCPU-hours."]}}